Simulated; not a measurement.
{"reaction": "Ga(OtBu)3 + NH3 → Ga(NH2)(OtBu)2 + tBuOH", "what": "Exchange of OtBu in tris(tert-butoxo)gallium with NH3, in the gas", "ligands": {"OtBu": "tert-butoxo", "NH2": "amido"}, "about": "Each species is calculated as one uncharged molecule in vacuum, in its lowest form found, whatever its form in a real solid, liquid or vapour. Molecules are chosen to fill series, and some have never been made.", "series": ["Exchange of OtBu in M(OtBu)3 with NH3, in the gas", "Exchange of X in GaX3 with NH3, in the gas", "Exchange of OtBu in Ga(OtBu)3 with a co-reactant, in the gas"], "method": {"program": "The DFT code, in Gaussian basis sets, with all electrons and scalar relativity (X2C).", "structures": "Shapes, conformers and spins were searched with the learned potential OrbMol-v2. The lowest few of each spin were then relaxed in PBE0-D3(BJ), which also gave the harmonic vibrations. That used x2c-TZVPPall on C and H, and the energies' basis on other atoms.", "energies": "Single points on those structures, each with a search for lower electronic states, in x2c-TZVPPall (quadruple zeta from K on) with added diffuse functions, and with no counterpoise correction. Open shells are unrestricted, and so is a singlet where that lowers it. Each species has the spin that is lowest in ωB97M-V, which is the main method. ωB97M(2) is a double hybrid.", "CCSD(T)": "On restricted Hartree–Fock orbitals, in x2c-TZVPPall, plus MP2's change on going to x2c-QZVPPall with added diffuse functions. Hf to Hg instead have cc-pwCVTZ-PP and cc-pwCVQZ-PP, with core potentials. The valence is correlated, with any shells just under it, and the rest is frozen. It isn't extrapolated to a complete basis.", "thermal_terms": "An ideal gas at 1 bar, of rigid rotors with PBE0-D3(BJ)'s unscaled harmonic vibrations. The entropy of modes under about 100 cm⁻¹ is damped by Grimme's formula. Only one conformer counts, so entropies and free energies of floppy molecules are rough. All the methods share these terms, and the spin–orbit shift.", "charges_and_bond_orders": "Intrinsic charges and spin populations come from the DFT code's own form of intrinsic atomic orbitals, and bond orders are Wiberg–Mayer indices in similar orbitals.", "spin_orbit_coupling": "Only degenerate radicals' first-order lowering is counted, from their PBE0 orbitals, or for a free atom from the DFT code's built-in PBE atom."}, "check_against_measurements": "This reaction counts as unchecked, as the check had too few cases like it. On 30 measured exchange enthalpies (nearly all the mean, per ligand, of replacing all of a centre's halides, methyls or hydrides with HF or water), ωB97M-V is off by a mean of 5 kJ/mol (11%), and passes the marks that were set beforehand.", "check_of_the_search": "Of 139 random reactions that were searched again, with 2.5 times the effort and other random starts, 0 of 263 species and 2 of 32 saddles came out over 4 kJ/mol lower. The largest fall in a barrier was 41 kJ/mol (13%). The reaction enthalpies moved by a mean of 0.1 kJ/mol (0.04%). That leaves out 1 whose repeat hadn't ended.", "products_less_reactants": {"enthalpy_at_298_K_kJ_per_mol": {"ωB97M-V": 26.8, "PBE0-D3(BJ)": 24.1, "r²SCAN-D4": 29.4, "ωB97M(2)": 29.9, "CCSD(T)": 28.9}, "agreement": "The 5 values agree on its sign. They span 6 kJ/mol, or 22% of ωB97M-V's.", "its_parts_kJ_per_mol": {"ωB97M-V electronic energy": 28.0, "spin–orbit shift": 0.0, "PBE0-D3(BJ) zero-point energy": 1.8, "heating to 298 K": -3.0}, "PBE0-D3(BJ)_entropy_at_298_K_J_per_mol_K": 55, "ωB97M-V_Gibbs_energy_at_1_bar_kJ_per_mol": {"298 K": 10, "500 K": -4, "700 K": -19}, "D3(BJ)_dispersion's_part_of_PBE0's_value_kJ_per_mol": 9.0}, "barrier": {"path": "One step, in the reactant's spin, in which one molecule of the co-reactant binds to the centre, and passes a hydrogen to the leaving ligand's donor atom. No other mechanism was searched, and one may be faster. Any complex of the two reactants isn't calculated here. Where a Lewis acid meets a base such as NH3 or H2O, the barrier from their complex can be higher by 100 kJ/mol or more.", "search": "It's the lowest found in 48 tries with the learned potential OrbMol-v2, refined in PBE0-D3(BJ). Only the potential's own saddle, which lies close by, was followed downhill to both sides.", "check_against_measurements": "This kind of step is unchecked, as the check had no such case. A check on 9 measured activation energies (of β-hydride elimination from alkyls of B, Al and Ga, and of the decay of SiH4, Si2H6 and GeH4) missed its marks, as only 5 gave a saddle in PBE0. With ωB97M-V added for such saddles, 9 of the same cases give one, and ωB97M-V is off by a mean of 10 kJ/mol (6.3%), and most on Si2H6, whose saddle lies under its products. Its changes between like molecules are 83% off, and too few are clear for a verdict.", "notes": ["The saddle lies below the separate reactants, which first bind to each other.", "In enthalpy the saddle lies below the separate products, so parting those takes more than this barrier."], "from_the_separate_reactants_to_the_saddle_without_tunnelling": {"enthalpy_at_298_K_kJ_per_mol": {"ωB97M-V": -23.2, "PBE0-D3(BJ)": -30.4, "r²SCAN-D4": -31.0, "ωB97M(2)": -18.3}, "agreement": "The 4 values agree on its sign. They span 13 kJ/mol, or 55% of ωB97M-V's.", "its_parts_kJ_per_mol": {"ωB97M-V electronic energy": -16.7, "spin–orbit shift": 0.0, "PBE0-D3(BJ) zero-point energy": -1.0, "heating to 298 K": -5.4}, "PBE0-D3(BJ)_entropy_at_298_K_J_per_mol_K": -152, "ωB97M-V_Gibbs_energy_at_1_bar_kJ_per_mol": {"298 K": 22, "500 K": 53, "700 K": 83}, "D3(BJ)_dispersion's_part_of_PBE0's_value_kJ_per_mol": -16.4}, "saddle_in_PBE0-D3(BJ)": {"imaginary_wavenumber_cm⁻¹": 1137, "breaking": [{"bond": "N–H", "length_Å": 1.345, "order": 0.4}, {"bond": "Ga–O", "length_Å": 1.978, "order": 0.45}], "forming": [{"bond": "O–H", "length_Å": 1.183, "order": 0.43}, {"bond": "Ga–N", "length_Å": 1.955, "order": 0.6}], "moving_hydrogen's_intrinsic_charge_e": 0.35, "centre's_intrinsic_charge_e": 1.13, "atoms_Å": "Ga 0.000 0.000 0.000; C 0.623 2.173 -2.338; C 0.889 0.697 -2.608; C -0.297 0.074 -3.334; C 2.156 0.533 -3.434; O 1.128 0.013 -1.387; H 1.462 2.610 -1.791; H -0.288 2.295 -1.746; H 0.495 2.729 -3.270; H -0.108 -0.984 -3.526; H -0.475 0.568 -4.292; H -1.202 0.166 -2.730; H 2.061 1.026 -4.403; H 3.007 0.965 -2.905; H 2.359 -0.526 -3.601; C -2.481 0.493 2.037; C -2.783 0.444 0.543; C -3.785 1.531 0.180; C -3.334 -0.927 0.168; O -1.622 0.714 -0.219; H -3.392 0.365 2.626; H -2.038 1.456 2.299; H -1.793 -0.309 2.318; H -3.383 2.512 0.437; H -4.730 1.390 0.707; H -3.978 1.512 -0.894; H -4.272 -1.133 0.690; H -2.617 -1.707 0.432; H -3.518 -0.973 -0.906; C 0.278 -4.072 1.436; C 0.571 -3.019 0.379; C -0.134 -3.350 -0.924; C 2.069 -2.872 0.156; O 0.035 -1.781 0.861; H 0.654 -5.048 1.124; H 0.756 -3.807 2.381; H -0.797 -4.150 1.605; H -1.212 -3.412 -0.771; H 0.214 -4.307 -1.316; H 0.071 -2.580 -1.669; H 2.495 -3.807 -0.216; H 2.268 -2.085 -0.573; H 2.574 -2.624 1.093; N 0.965 0.227 1.686; H 0.663 -1.079 1.578; H 0.545 0.767 2.428; H 1.936 0.489 1.594"}}, "rates": {"method": "Transition-state theory for this one path, with no tunnelling or recrossing, for a free precursor molecule in 100 Pa of the co-reactant. It's capped where the step or its reverse would outrun the collisions of hard spheres 5 Å across. Where the two bind by over about 90 kJ/mol, most of the precursor can be held as their complex, and reacts more slowly than this. It's the forward rate alone, in the high-pressure limit, so a small molecule at a reactor's pressure can be far slower, and a surface far faster. The rates aren't checked against measurements, and an error of 10 kJ/mol changes one 8-fold at 300 °C. The methods share their entropies, whose error can be tenfold too, and isn't in the spread.", "200 °C": {"log10_of_the_rate_per_s": {"ωB97M-V": 4.6, "PBE0-D3(BJ)": 5.4, "r²SCAN-D4": 5.5, "ωB97M(2)": 4.1}, "spread_across_methods_in_powers_of_ten": 1.4, "in_ωB97M-V": {"set_by": "the saddle", "ΔH_kJ_per_mol": -23, "log10_of_the_prefactor_of_exp(−ΔH/RT)_per_s": 2.1}}, "300 °C": {"log10_of_the_rate_per_s": {"ωB97M-V": 4.2, "PBE0-D3(BJ)": 4.9, "r²SCAN-D4": 4.9, "ωB97M(2)": 3.8}, "spread_across_methods_in_powers_of_ten": 1.2, "in_ωB97M-V": {"set_by": "the saddle", "ΔH_kJ_per_mol": -22, "log10_of_the_prefactor_of_exp(−ΔH/RT)_per_s": 2.2}}, "400 °C": {"log10_of_the_rate_per_s": {"ωB97M-V": 4.0, "PBE0-D3(BJ)": 4.6, "r²SCAN-D4": 4.6, "ωB97M(2)": 3.6}, "spread_across_methods_in_powers_of_ten": 1.0, "in_ωB97M-V": {"set_by": "the saddle", "ΔH_kJ_per_mol": -21, "log10_of_the_prefactor_of_exp(−ΔH/RT)_per_s": 2.4}}}, "species": [{"species": "Ga(OtBu)3", "name": "tris(tert-butoxo)gallium", "formula": "C12H27GaO3", "spin": "singlet", "starts_relaxed": {"by the learned potential": 48, "by DFT, until clearly higher": 1}, "in_PBE0-D3(BJ)": {"bonds_to_the_centre": [{"ligand": "OtBu", "count": 3, "distances_Å": {"Ga–O": 1.768}, "bond_order": 0.86, "relaxed_force_constant_N_per_m": 371, "ligand's_intrinsic_charge_e": -0.39}], "angles_degrees": {"O–Ga–O": [120]}, "centre's_charge_e": {"intrinsic": 1.17, "Bader": 1.86}, "dipole_moment_D": 0.02, "highest_filled_level_eV": -7.66, "orbital_gap_eV": 7.11, "zero_point_energy_kJ_per_mol": 991.3, "entropy_at_298_K_J_per_mol_K": 621, "strongest_harmonic_infrared_bands_[cm⁻¹,km/mol]": [[994, 539], [1217, 428], [1390, 130], [3124, 116], [3135, 246]], "atoms_Å": "Ga 0.000 0.000 0.000; C 1.385 2.645 -1.368; C 1.272 1.339 -2.142; C 0.012 1.332 -2.997; C 2.503 1.123 -3.006; O 1.245 0.238 -1.232; H 2.273 2.629 -0.734; H 0.503 2.796 -0.740; H 1.464 3.497 -2.047; H -0.079 0.380 -3.522; H 0.039 2.132 -3.739; H -0.874 1.480 -2.374; H 2.609 1.924 -3.741; H 3.400 1.101 -2.385; H 2.429 0.172 -3.536; C -1.796 1.069 2.535; C -2.369 1.060 1.125; C -3.250 2.279 0.900; C -3.155 -0.219 0.875; O -1.312 1.173 0.171; H -2.593 1.041 3.281; H -1.208 1.974 2.695; H -1.156 0.197 2.693; H -2.673 3.193 1.053; H -4.095 2.281 1.591; H -3.634 2.282 -0.121; H -4.005 -0.296 1.556; H -2.520 -1.095 1.028; H -3.534 -0.231 -0.149; C 0.732 -3.416 2.089; C 1.083 -2.414 1.000; C 1.063 -3.084 -0.367; C 2.444 -1.789 1.269; O 0.068 -1.412 1.063; H 1.460 -4.229 2.118; H 0.720 -2.924 3.063; H -0.257 -3.840 1.906; H 0.073 -3.501 -0.565; H 1.793 -3.894 -0.416; H 1.307 -2.361 -1.150; H 3.228 -2.549 1.283; H 2.692 -1.063 0.491; H 2.439 -1.284 2.237"}}, {"species": "NH3", "name": "ammonia", "formula": "H3N", "smiles": "N", "spin": "singlet"}, {"species": "Ga(NH2)(OtBu)2", "name": "amidobis(tert-butoxo)gallium", "formula": "C8H20GaNO2", "spin": "singlet", "starts_relaxed": {"by the learned potential": 40, "by DFT, until clearly higher": 1}, "in_PBE0-D3(BJ)": {"bonds_to_the_centre": [{"ligand": "NH2", "count": 1, "distances_Å": {"Ga–N": 1.805}, "bond_order": 0.98, "relaxed_force_constant_N_per_m": 311, "ligand's_intrinsic_charge_e": -0.32}, {"ligand": "OtBu", "count": 2, "distances_Å": {"Ga–O": 1.776}, "bond_order": 0.81, "relaxed_force_constant_N_per_m": 356, "ligand's_intrinsic_charge_e": -0.41}], "angles_degrees": {"N–Ga–O": [115, 127], "O–Ga–O": [118]}, "centre's_charge_e": {"intrinsic": 1.14, "Bader": 1.81}, "dipole_moment_D": 1.78, "highest_filled_level_eV": -7.33, "orbital_gap_eV": 6.73, "zero_point_energy_kJ_per_mol": 727.4, "entropy_at_298_K_J_per_mol_K": 545, "strongest_harmonic_infrared_bands_[cm⁻¹,km/mol]": [[794, 84], [1005, 318], [1221, 225], [1389, 88], [3135, 168]], "atoms_Å": "Ga 0.000 0.000 0.000; N -0.251 1.464 1.025; H 0.321 2.284 0.915; H -0.498 1.324 1.992; C 0.225 2.131 -2.520; C 1.282 1.053 -2.319; C 2.480 1.607 -1.557; C 1.733 0.507 -3.666; O 0.730 -0.052 -1.619; H -0.130 2.518 -1.561; H 0.622 2.970 -3.095; H -0.630 1.719 -3.059; H 2.178 1.993 -0.580; H 2.955 2.422 -2.105; H 3.218 0.819 -1.398; H 2.178 1.292 -4.279; H 2.471 -0.284 -3.522; H 0.881 0.086 -4.202; C 0.769 -3.202 -0.308; C -0.659 -2.762 -0.011; C -1.323 -3.736 0.950; C -1.463 -2.660 -1.301; O -0.651 -1.505 0.658; H 0.787 -4.192 -0.769; H 1.249 -2.500 -0.993; H 1.347 -3.245 0.618; H -2.336 -3.404 1.181; H -0.758 -3.787 1.882; H -1.374 -4.737 0.518; H -2.475 -2.314 -1.083; H -0.989 -1.958 -1.990; H -1.531 -3.629 -1.799"}}, {"species": "tBuOH", "name": "tert-butanol", "formula": "C4H10O", "smiles": "CC(C)(C)O", "spin": "singlet"}], "run_times": ["search over shapes, conformers and spins, with the learned potential OrbMol-v2, 4 runs (4 to 43 atoms): 11 to 667 s each on 4 vCPUs (AMD EPYC).", "PBE0-D3(BJ) relaxations and vibrations, in the DFT code, 2 runs (32 to 43 atoms): 229 to 432 s each on 16 vCPUs (AMD EPYC).", "single points in four functionals, with PBE0's charges and bond orders, in the DFT code, 3 runs (32 to 47 atoms): 171 to 394 s each on 16 vCPUs (AMD EPYC).", "PBE0-D3(BJ) relaxations and vibrations, in the DFT code, 2 runs (4 to 15 atoms): 7 to 30 s each on 4 vCPUs (AMD EPYC).", "single points in four functionals, with PBE0's charges and bond orders, in the DFT code, 2 runs (4 to 15 atoms): 15 to 38 s each on 4 vCPUs (AMD EPYC).", "CCSD(T) in a triple-zeta basis, and MP2 in a quadruple-zeta one, in the DFT code, 2 runs (32 to 43 atoms): 45 to 164 s each on one H200.", "CCSD(T) in a triple-zeta basis, and MP2 in a quadruple-zeta one, in the DFT code (4 atoms): 3 s on 4 vCPUs (AMD EPYC).", "CCSD(T) in a triple-zeta basis, and MP2 in a quadruple-zeta one, in the DFT code (15 atoms): 28 s on 16 vCPUs (AMD EPYC).", "search for the saddle point, with the learned potential OrbMol-v2 (47 atoms): 2,566 s on 4 vCPUs (AMD EPYC).", "PBE0-D3(BJ) saddle search and vibrations, in the DFT code (47 atoms): 526 s on 16 vCPUs (AMD EPYC)."]}